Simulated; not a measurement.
{"material": "amorphous Ti₅₃Hf₃₈Nb₉ oxide", "family": "optical oxide films and glasses", "design": {"base": "Ti", "second": "Nb", "second_percent": 9, "third": "Hf", "third_percent": 38, "fourth": null, "fourth_percent": 0}, "nominal_atomic_percent": {"Hf": 12.48, "Nb": 2.96, "O": 67.16, "Ti": 17.41}, "method": "One cell of this glass, which learned potentials quenched from the melt and DFT then relaxed. One cell's values scatter about the glass's. Springs kept the hot anions from pairing. So fast a quench leaves more disorder than a real glass has, and the composition may really crystallise or unmix. VASP then calculated the cells in r²SCAN+rVV10 at one k-point, without spin. A cell counts as relaxed if no force is over 0.15 eV/Å. A learned potential proposes how the ions follow a strain or a field, and directions in which it slides are pinned. That can leave one cell's modulus a fifth too high. The moduli are Voigt's averages, an upper bound. Neighbours are counted within 1.32 times the cation's usual distance to its three nearest anions, and their means are over the cations. The mean bond length averages each kind of bond's median. The formation energy is from the elements' crystals and molecules, whose runs had their own cutoff and k-meshes, with no correction. The electrons' responses are plain r²SCAN's. The spectrum is of independent electrons on a finer mesh, with the empty bands raised by HSE06's shift. Tauc's line is fitted where α is 30,000 to 200,000 per cm, and no gap is given where it ends well below the cells' lowest transitions. The index is at 633 nm, from ε∞ in a finite field, with that spectrum's dispersion.", "check_against_measurements": {"summary": "Against measurements on dense films and bulk glasses of oxides and oxynitrides, this method's mean error, and its root-mean-square error in a change, were: density 1% low and 5% (45 cases); Young's modulus 18% low and 21% (29 cases); index 1% high and 3% (34 cases); dielectric constant κ 3% low and 37% (76 cases); Tauc gap 13% low and 23% (31 cases, and 1 with no value). Over amorphous materials of all sorts, they were 1% high and 2% for 50 bond lengths, and 1% high and 13% for 53 coordination numbers. No formation energy or thermal conductivity was compared.", "properties": {"density": {"bar": "met", "least_change_taken_as_resolved": "12%"}, "Young's modulus": {"bar": "missed, with an error in a change of 21% (23% among films), against a bar of 11% and 64% for predicting no change", "least_change_taken_as_resolved": "26%"}, "refractive index": {"bar": "missed, with an error in a change of 4.1% among films, against a bar of 3.5% and 19% for predicting no change", "least_change_taken_as_resolved": "7%"}, "dielectric constant κ": {"bar": "missed, with an error in a change of 37% (45% among films), against a bar of 15% and 90% for predicting no change", "least_change_taken_as_resolved": "57%"}, "Tauc gap": {"bar": "missed, with an error in a change of 23%, against a bar of 9% and 39% for predicting no change", "least_change_taken_as_resolved": "26%"}, "mean bond length": {"bar": "missed, with an error in a change of 2.7% among films, against a bar of 2% and 22% for predicting no change", "least_change_taken_as_resolved": "4%"}, "mean coordination number": {"bar": "missed, with an error in a change of 13% (15% among films), against a bar of 10% and 69% for predicting no change", "least_change_taken_as_resolved": "17%"}}}, "atoms_in_the_cell": {"Hf": 12, "Nb": 4, "O": 68, "Ti": 17}, "density_g_per_cm3": 6.121, "youngs_modulus_gpa": 136.683, "mean_coordination": 6.091, "mean_bond_length_angstrom": 2.022, "formation_energy_ev_per_atom": -3.391, "static_dielectric_constant": 29.078, "refractive_index": 2.306, "tauc_gap_ev": 4.03, "bulk_modulus_gpa": 125.744, "shear_modulus_gpa": 51.82, "electronic_dielectric_constant": 5.049, "hse06_gap_between_levels_at_gamma_ev": 4.107, "failures": [], "structure_from_the_learned_potential": {"cubic_cell_side_angstrom": 10.639, "positions_angstrom": {"Hf": [[4.602, 5.975, 2.327], [10.501, 4.864, 6.207], [2.219, 6.582, 4.53], [6.884, 4.379, 7.454], [3.25, 9.457, 6.844], [8.526, 9.99, 4.959], [0.633, 7.667, 9.174], [5.458, 0.499, 5.385], [10.266, 5.296, 2.842], [3.647, 5.958, 7.451], [7.951, 5.899, 0.114], [8.246, 9.681, 10.328]], "Nb": [[5.961, 7.367, 5.571], [10.302, 9.068, 2.506], [10.437, 4.252, 9.845], [4.639, 2.516, 0.823]], "O": [[3.649, 10.068, 1.685], [2.838, 2.431, 7.309], [5.684, 2.42, 5.092], [8.105, 5.815, 2.81], [4.699, 4.248, 6.869], [1.416, 4.197, 0.077], [9.189, 0.387, 3.075], [7.736, 0.973, 0.601], [6.252, 9.396, 9.669], [2.115, 6.104, 8.95], [9.156, 1.335, 5.324], [5.502, 1.14, 1.882], [6.789, 0.002, 3.957], [10.552, 7.299, 2.254], [2.914, 1.976, 2.037], [3.571, 0.256, 4.587], [4.565, 1.003, 10.105], [1.663, 8.951, 8.036], [1.637, 0.152, 6.447], [6.162, 6.465, 1.051], [8.31, 2.966, 7.148], [8.441, 8.545, 3.401], [4.136, 6.689, 5.612], [5.146, 9.04, 5.753], [7.687, 4.392, 9.371], [10.434, 9.244, 4.631], [7.769, 8.149, 6.114], [4.148, 8.012, 8.054], [9.62, 10.165, 6.859], [4.451, 0.446, 7.289], [3.237, 6.458, 0.834], [9.47, 4.833, 0.964], [1.456, 8.315, 0.192], [1.657, 5.434, 2.758], [3.053, 2.917, 4.563], [10.43, 7.449, 7.104], [3.372, 7.538, 2.994], [1.07, 1.138, 3.936], [2.134, 8.373, 5.529], [6.644, 4.916, 5.326], [5.961, 7.145, 3.634], [9.866, 9.86, 0.895], [4.637, 5.793, 9.327], [4.362, 8.457, 0.131], [6.318, 3.149, 0.444], [9.329, 4.128, 4.462], [9.481, 2.641, 10.081], [3.615, 5.061, 3.923], [5.745, 4.252, 3.089], [0.494, 3.332, 2.814], [3.763, 4.2, 1.457], [0.186, 6.188, 4.672], [1.529, 9.507, 2.6], [6.1, 2.591, 8.368], [7.296, 7.088, 9.151], [8.361, 7.773, 0.808], [0.218, 4.136, 8.068], [0.498, 2.95, 5.646], [9.386, 8.658, 9.031], [7.161, 0.225, 6.473], [3.77, 3.294, 9.755], [8.657, 5.599, 7.021], [8.202, 0.717, 8.941], [9.834, 6.156, 9.536], [1.982, 5.456, 6.297], [6.669, 9.477, 1.568], [6.03, 6.423, 7.223], [8.028, 2.64, 2.988]], "Ti": [[2.811, 8.362, 1.359], [5.41, 7.641, 9.363], [8.516, 1.172, 7.174], [4.336, 2.063, 8.383], [8.607, 7.341, 7.649], [3.045, 5.11, 10.292], [7.448, 1.013, 2.443], [2.376, 3.673, 2.917], [4.815, 3.967, 4.979], [5.183, 10.133, 0.562], [0.452, 9.199, 6.369], [10.031, 2.162, 3.966], [7.227, 7.83, 2.271], [1.973, 1.896, 5.811], [2.561, 0.422, 3.077], [7.469, 4.383, 3.713], [7.688, 2.371, 9.862]]}}, "structure_relaxed_by_dft": {"cubic_cell_side_angstrom": 10.62, "positions_angstrom": {"Hf": [[4.6, 5.973, 2.324], [10.471, 4.881, 6.2], [2.212, 6.579, 4.519], [6.866, 4.376, 7.447], [3.258, 9.437, 6.828], [8.516, 9.951, 4.953], [0.64, 7.638, 9.149], [5.45, 0.491, 5.377], [10.239, 5.29, 2.835], [3.635, 5.931, 7.445], [7.943, 5.884, 0.121], [8.254, 9.67, 10.285]], "Nb": [[5.946, 7.335, 5.565], [10.275, 9.052, 2.478], [10.427, 4.234, 9.838], [4.638, 2.517, 0.837]], "O": [[3.632, 10.066, 1.67], [2.817, 2.435, 7.306], [5.681, 2.416, 5.087], [8.079, 5.79, 2.787], [4.694, 4.221, 6.872], [1.423, 4.185, 0.103], [9.182, 0.371, 3.055], [7.678, 0.951, 0.586], [6.256, 9.389, 9.667], [2.109, 6.087, 8.938], [9.138, 1.325, 5.307], [5.487, 1.147, 1.905], [6.789, 0.006, 3.957], [10.527, 7.278, 2.228], [2.913, 1.988, 2.034], [3.565, 0.244, 4.584], [4.557, 1.011, 10.102], [1.661, 8.926, 8.003], [1.633, 0.149, 6.422], [6.145, 6.459, 1.037], [8.283, 2.958, 7.124], [8.428, 8.525, 3.389], [4.12, 6.671, 5.606], [5.134, 9.015, 5.739], [7.683, 4.388, 9.351], [10.42, 9.218, 4.612], [7.752, 8.134, 6.085], [4.142, 7.989, 8.043], [9.596, 10.124, 6.836], [4.442, 0.457, 7.269], [3.233, 6.461, 0.836], [9.455, 4.812, 0.965], [1.45, 8.32, 0.178], [1.655, 5.429, 2.739], [3.051, 2.919, 4.561], [10.425, 7.387, 7.085], [3.367, 7.531, 2.997], [1.074, 1.139, 3.922], [2.138, 8.362, 5.511], [6.622, 4.935, 5.322], [5.946, 7.137, 3.62], [9.858, 9.868, 0.866], [4.637, 5.788, 9.322], [4.361, 8.455, 0.127], [6.317, 3.166, 0.461], [9.293, 4.135, 4.465], [9.449, 2.632, 10.084], [3.605, 5.058, 3.912], [5.726, 4.234, 3.098], [0.477, 3.331, 2.819], [3.762, 4.207, 1.458], [0.18, 6.188, 4.652], [1.524, 9.485, 2.598], [6.099, 2.584, 8.376], [7.298, 7.076, 9.129], [8.339, 7.77, 0.8], [0.205, 4.133, 8.056], [0.487, 2.953, 5.636], [9.392, 8.632, 8.996], [7.143, 0.208, 6.474], [3.767, 3.296, 9.744], [8.626, 5.59, 7.012], [8.223, 0.709, 8.921], [9.829, 6.137, 9.547], [1.971, 5.446, 6.286], [6.641, 9.47, 1.605], [6.006, 6.41, 7.225], [8.027, 2.628, 2.979]], "Ti": [[2.799, 8.356, 1.354], [5.409, 7.62, 9.349], [8.5, 1.165, 7.153], [4.32, 2.077, 8.365], [8.6, 7.337, 7.628], [3.044, 5.099, 10.29], [7.436, 0.997, 2.435], [2.363, 3.673, 2.908], [4.8, 3.961, 4.962], [5.187, 10.124, 0.56], [0.47, 9.185, 6.347], [10.005, 2.145, 3.944], [7.205, 7.826, 2.263], [1.957, 1.902, 5.802], [2.564, 0.411, 3.069], [7.464, 4.367, 3.719], [7.664, 2.365, 9.845]]}}, "run_times": ["melt and quench on the learned potential PET-MAD-S 1.6 (with VASP's single points, to correct its pressure), 6 runs (100 to 101 atoms): 6,224 to 7,401 s each on 4 vCPUs (AMD EPYC).", "r²SCAN+rVV10 relaxation in VASP, 6 runs (100 to 101 atoms): 482 to 2,370 s each on 16 vCPUs (AMD EPYC, Intel Xeon).", "r²SCAN response to a field in VASP, 4 runs (100 to 101 atoms): 1,368 to 3,143 s each on 16 vCPUs (AMD EPYC, Intel Xeon).", "r²SCAN+rVV10 force constants in VASP, 4 runs (100 to 101 atoms): 667 to 1,943 s each on 16 vCPUs (AMD EPYC, Intel Xeon).", "r²SCAN+rVV10 elastic constants in VASP, 6 runs (100 to 101 atoms): 1,203 to 2,489 s each on 16 vCPUs (AMD EPYC, Intel Xeon).", "HSE06 levels in VASP, 4 runs (100 to 101 atoms): 212 to 459 s each on 16 vCPUs (AMD EPYC, Intel Xeon).", "r²SCAN optical spectrum in VASP, 4 runs (100 to 101 atoms): 584 to 1,548 s each on 16 vCPUs (AMD EPYC, Intel Xeon)."]}